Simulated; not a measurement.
{"formula": "Ta2PdSe4S2", "space_group": "C2/m", "property": "band gap", "method": {"name": "HSE06, without phonons or spin–orbit coupling, but for the values that name the coupling", "program": "dft", "known_error": "In our tests HSE06 closed several narrow gaps, of up to 0.3 eV, and an optical one of 0.75 eV. A zero can also be false where the real crystal has a lower symmetry."}, "notes": ["The calculation keeps the crystal's symmetry, so it could miss a gap that needs orbitals or charges to order, or atoms to pair."], "caution": "The crystal's structure or ground state is in some doubt; see the notes after the results.", "structure": {"cell": {"a": 12.397, "b": 3.335, "c": 10.189, "beta": 114.81}, "sites": [["Pd", "2a", 0, 0, 0], ["Ta", "4i", 0.3232, 0, 0.7139], ["Se", "4i", 0.0031, 0, 0.2431], ["Se", "4i", 0.3399, 0, 0.4543], ["S", "4i", 0.2066, 0, 0.125]], "relaxed_in": "r²SCAN+rVV10", "starting_structure": "a calculated one, made by putting other elements into a structure from the Materials Project or the Crystallography Open Database and relaxing it with the learned potential PET-OMat"}, "values": {"band_gap_eV": 0.0, "band_gap_with_spin_orbit_eV": 0.0}, "ground_state": {"method": "r²SCAN+rVV10", "program": "dft", "energy_above_hull_meV_per_atom": 6, "band_gap_eV": 0.0, "band_gap_with_spin_orbit_eV": 0.0, "magnetic_order": "none"}, "notes_on_the_results": {"notes": ["The valence and conduction bands overlap, by at least 0.50 eV.", "When HSE06 is made self-consistent with spin–orbit coupling, any gap is still under 0.05 eV.", "The remaining notes are on the crystal's structure and ground state.", "The crystal lies 6 meV per atom above another structure of this formula, one from OQMD in space group C2/m too but with its atoms arranged differently."]}, "run_times": {"this_property": ["HSE06 single point with band energies (9 atoms, 108 k-points, bands at 8 k-points): 33 s on 16 vCPUs (AMD EPYC).", "HSE06 single point (9 atoms, 108 k-points): 28 s on 16 vCPUs (AMD EPYC).", "HSE06+SOC single point with band energies (9 atoms, 108 k-points, bands at 4 k-points): 5.5 min on 32 vCPUs (Intel Xeon).", "Together these used 3.2 vCPU-hours."]}}